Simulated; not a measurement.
{"formula": "Sc3Ag4Ge4", "space_group": "Immm", "property": "electric field gradients and quadrupole couplings", "method": {"name": "r²SCAN", "program": "dft", "known_error": "In our tests on 74 crystals, 83 quadrupole couplings of various elements lay typically 10% from the measured ones, and within 25% four times in five, though small ones can be far off."}, "notes": ["The gradients are for atoms at rest. Vzz is the tensor's principal value of largest size. A coupling is the size of eQVzz/h, for the isotope's tabulated quadrupole moment Q (Stone, IAEA, INDC(NDS)-0833, 2021). A site's number counts its element's sites in the structure's order."], "caution": "Some of these results are doubtful; see the notes after them.", "structure": {"cell": {"a": 4.158, "b": 7.061, "c": 13.893}, "sites": [["Sc", "2a", 0, 0, 0], ["Sc", "4j", 0.5, 0, 0.3772], ["Ag", "8l", 0, 0.2993, 0.3289], ["Ge", "4h", 0, 0.1815, 0.5], ["Ge", "4i", 0, 0, 0.2163]], "relaxed_in": "r²SCAN", "starting_structure": "a guess, made by putting other elements into another crystal's structure, and relaxing or resizing it with learned potentials"}, "values": {"sites": {"Sc1": {"Vzz_1e21_V_per_m2": -1.71, "asymmetry": 0.58, "Vzz_axis": "along c (towards a neighbouring Ge)", "isotope": "45Sc", "quadrupole_coupling_size_MHz": 9.08, "highest_NQR_line_MHz": 1.88}, "Sc2": {"Vzz_1e21_V_per_m2": 1.58, "asymmetry": 0.03, "Vzz_axis": "along b", "isotope": "45Sc", "quadrupole_coupling_size_MHz": 8.42, "highest_NQR_line_MHz": 1.8}, "Ag": {"Vzz_1e21_V_per_m2": -2.93, "asymmetry": 0.28}, "Ge1": {"Vzz_1e21_V_per_m2": 8.26, "asymmetry": 0.01, "isotope": "73Ge", "quadrupole_coupling_size_MHz": 39.2, "highest_NQR_line_MHz": 6.53}, "Ge2": {"Vzz_1e21_V_per_m2": 7.17, "asymmetry": 0.52, "isotope": "73Ge", "quadrupole_coupling_size_MHz": 34.0, "highest_NQR_line_MHz": 5.54}}}, "ground_state": {"method": "r²SCAN", "program": "dft", "energy_above_hull_meV_per_atom": 93, "magnetic_order": "none"}, "notes_on_the_results": {"notes": ["At Ag, Ge1 and Ge2, a coarser mesh of k-points may change the gradient by up to a quarter, or by 0.04 × 10²¹ V/m² where it is small."]}, "run_times": {"this_property": ["r²SCAN single point with electric field gradients (11 atoms, 1,024 k-points): 19 s on 16 vCPUs (Intel Xeon).", "r²SCAN single point with electric field gradients (11 atoms, 432 k-points): 24 s on 4 vCPUs (AMD EPYC).", "Together these used 6.7 vCPU-minutes."]}}